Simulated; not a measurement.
{"formula": "ZnMnO2", "space_group": "I-42d", "property": "magnetic ordering temperature, exchange couplings and magnons", "method": {"name": "r²SCAN linear response, with a classical Monte Carlo", "program": "The DFT code and UppASD 6.0.2"}, "notes": ["The spins are turned slightly, with all the electrons free to relax, and the energy is mapped on E = −Σ J e·e over pairs of unit vectors, so a positive J favours parallel spins.", "The magnons are from linear spin-wave theory without anisotropy.", "The response leaves out the U with which the crystal was relaxed.", "The Curie–Weiss temperature is much rougher than an ordering temperature, and can have the wrong sign where couplings compete.", "A coupling's neighbours are the number of such pairs that an atom of its first site has, on average.", "With the same couplings, quantum spins S would have mean-field and Curie–Weiss temperatures (S + 1)/S times as large as these classical ones.", "The remaining notes are on the crystal's structure and ground state.", "In our tests on oxides of divalent Mn or Ni, the gap in r²SCAN with a U was mostly too narrow, by up to 1.8 eV.", "r²SCAN+U can choose the wrong magnetic order, or give one to a crystal that really has none."], "values": {"neel_temperature_K": 322, "mean_field_temperature_K": 523, "curie_weiss_temperature_K": -529, "model_keeps_the_order": true, "magnon_bandwidth_meV": 58, "fastest_magnon_speed_km_per_s": 20, "slowest_magnon_speed_km_per_s": 13, "mean_spins_with_what_they_induce_μB": {"Mn": 4.89}, "chief_couplings": [{"pair": "Mn–Mn", "distance_Å": 3.27, "neighbours": 4, "spins": "opposed", "J_meV": -34.8}, {"pair": "Mn–Mn", "distance_Å": 4.67, "neighbours": 4, "spins": "parallel", "J_meV": -0.7}, {"pair": "Mn–Mn", "distance_Å": 5.65, "neighbours": 8, "spins": "parallel", "J_meV": 0.37}]}, "structure": {"cell": {"a": 4.67, "c": 9.179}, "sites": [["Zn", "4a", 0, 0, 0], ["Mn", "4b", 0, 0, 0.5], ["O", "8d", 0.2356, 0.25, 0.125]], "relaxed_in": "r²SCAN+U (U = 1.7 eV on Mn)", "starting_structure": "a calculated one from the Open Quantum Materials Database"}, "ground_state": {"method": "r²SCAN+U", "program": "dft", "energy_above_hull_meV_per_atom": 15, "magnetic_order": "antiferromagnetic"}, "notes_on_the_results": {"notes": ["In this calculation it is an insulator.", "All of one atom's couplings add up to: Mn +135 meV. In such a sum each counts as positive where it favours this order. The model fades them out between 7 and 14 Å, and each sum is of the faded ones, though the chief couplings are given whole. In the model, parallel spins lie 136 meV per spin above this order, with the structure held.", "In the model this order is stable against every small turn, so no spiral, canting or other order lies lower.", "The response is on a k-mesh of 245 points, with a smearing of 0.05 eV.", "For Cr, Mn, Fe and Ni, r²SCAN's couplings are usually too strong (judging by Alaei et al., arXiv:2504.15764). Classical spins order too low, which partly hides that in the temperature."]}, "run_times": {"this_property": ["r²SCAN single point (8 atoms, 128 k-points, spin-polarised, light settings): 11 s on 4 vCPUs (AMD EPYC).", "r²SCAN single point with exchange couplings (8 atoms, 245 k-points, spin-polarised): 5.7 min on 4 vCPUs (Intel Xeon).", "UppASD, classical Heisenberg Monte Carlo temperature scan with the model's ground state and spin waves (2 spins and 226 couplings per cell, supercells of some thousands of spins): 3.9 min on 2 vCPUs (AMD EPYC).", "Together these used 31 vCPU-minutes."]}}